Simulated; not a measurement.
{"formula": "KIO3", "space_group": "R3", "property": "second-order optical susceptibility", "method": {"name": "r²SCAN perturbation theory to third order, for the electrons at low frequency with the ions held", "program": "The DFT code, with our own scripts for the figures over directions", "known_error": "In our tests on 17 crystals with gaps over 1.5 eV in r²SCAN, a main entry was typically 15% from the one measured with infrared light and at worst 3 times it, in NaNO₂, and small entries were far rougher."}, "notes": ["The response has local fields but no excitons, and keeps r²SCAN's own gap, which is about 3.4 eV on its k-mesh, though a mesh can miss the band edges.", "d is half of χ⁽²⁾, in Voigt's notation with x along a and z along c. Symmetry, and Kleinman's at low frequency, gives the entries that aren't listed, and all change sign in the inverted crystal.", "A powder's d is Kurtz and Perry's root mean square over orientations, which ignores phase matching. The largest d is a size, without its sign.", "A direction in square brackets is a lattice vector's.", "The values leave out spin–orbit coupling.", "The remaining notes are on the crystal's structure and ground state.", "The gap in r²SCAN is typically 20 to 30% too narrow, by our tests.", "With spin–orbit coupling a gap in r²SCAN is usually too narrow, so it needn't be nearer the real one than the gap without."], "caution": "Some of these results are doubtful; see the notes after them.", "values": {"powder_d_pm_per_V": 8.77, "largest_d_with_pump_and_harmonic_polarised_alike_pm_per_V": 11.7, "light_polarised_for_that_d": "along [1 −1 2]", "d_pm_per_V": {"d33": -7.36, "d31": -6.94, "d22": -4.14, "d11": 0.04}, "refractive_indices_for_light_polarised": {"across c": 1.845, "along c": 1.725}, "miller_ratio_pm_per_V": 0.757}, "measured": ["Measured on KIO3 (P1): refractive index 1.8317 (at 589 nm, middle principal value).", "Measured on KIO3 (monoclinic): refractive index 1.832 (single crystal, at 589 nm, greatest principal value).", "Measured on KIO3 (P1): refractive index 1.8343 (at 589 nm, greatest principal value).", "Measured on KIO3 (P1): refractive index 1.8358 (single crystal, at 589.3 nm, greatest principal value)."], "structure": {"cell": {"a": 12.571, "c": 7.798}, "sites": [["K", "3a", 0, 0, 0], ["K", "9b", 0.0098, 0.5204, 0.0014], ["I", "3a", 0, 0, 0.5081], ["I", "9b", 0.157, 0.334, 0.8366], ["O", "9b", 0.0364, 0.8944, 0.6172], ["O", "9b", 0.0484, 0.7749, 0.9861], ["O", "9b", 0.0839, 0.4157, 0.5743], ["O", "9b", 0.1844, 0.0585, 0.2701]], "relaxed_in": "r²SCAN", "starting_structure": "a calculated one from the Materials Project"}, "ground_state": {"method": "r²SCAN", "program": "dft", "energy_above_hull_meV_per_atom": 0, "magnetic_order": "none"}, "notes_on_the_results": {"notes": ["Miller's ratio is the powder's d over the cube of the mean linear susceptibility. The run bounds its own numerical error at 0.01 pm/V in an entry of d.", "A polar vibration, at 15i cm⁻¹, is too near zero to tell whether the crystal would distort."]}, "run_times": {"this_property": ["r²SCAN DFPT Raman tensors and χ⁽²⁾ with their ground state (20 atoms, 2×2×2 k-mesh, 4×4×4 k-mesh for the density and further k-points of its own for the field's response): 2.5 min on 16 vCPUs (Intel Xeon)."]}}